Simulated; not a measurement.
{"formula": "VCo4Pt", "space_group": "P6/mmm", "property": "relaxed structure and formation energy", "method": {"name": "r²SCAN", "program": "dft", "known_error": "On magnetic metals in our tests, it missed measured formation enthalpies by 0.08 eV per atom and volumes by 2% on average. Its competing phases and elements may have used any of our builds. Put on one zero, their energies agreed within 0.13 meV per atom in nine of ten, but about one magnetic run in fifty ended in another state."}, "notes": ["A learned potential took the relaxation's first steps, and DFT finished it. No distortion of lower symmetry was looked for, except any that an order of spins or orbitals brings, so the crystal may be unstable against one.", "The values with spin–orbit coupling rest on a further run, with no atom moved and the spins started along c. All the others leave it out.", "The hull is built from a list of measured and predicted phases of these elements, in the same method. Most of those were relaxed by a learned potential and then loosely by DFT, which in a few left the potential's cell as it was.", "In our tests the cohesive energies of 22 transition metals missed by 0.4 eV per atom on average, and a compound carries its elements' errors in proportion.", "The states at the Fermi level are averaged over about 0.1 eV.", "The formation energy is relative to bcc V, ferromagnetic fcc Co (lower in r²SCAN than its usual form) and fcc Pt.", "Our list of phases has no other structure of this formula, so none was compared.", "r²SCAN puts the magnetic metals Cr, Fe and Co too low in energy beside many of their compounds, so one that has been made can seem unstable, most of all where that element is among its competing phases. In our tests, the formation energies of CoSb, Co₂P, Zr₂Co, HfCo₂, FeGe, FeSi and Cr₃Si lay about 0.1 to 0.2 eV per atom above measured ones, but those of Pt's alloys with Cr or Fe (CrPt₃, FePt, FePt₃ and Fe₃Pt) lay about as far below.", "r²SCAN can give a metal moments that are too large, or that the real one lacks, and can choose the wrong order."], "values": {"formation_energy_eV_per_atom": -0.094, "energy_above_hull_meV_per_atom": 132, "cohesive_energy_eV_per_atom": 4.97, "band_gap_eV": 0.0, "states_at_fermi_level_per_eV_per_atom": 0.78, "unenhanced_sommerfeld_coefficient_mJ_per_K2_per_mol_of_atoms": 1.84, "density_g_per_cm3": 11.05, "volume_Å3_per_atom": 12.07, "magnetic_order": "ferrimagnetic", "kind_of_order_is_decided_in_this_method": true, "net_moment_μB_per_formula_unit": 5.11, "formation_energy_with_spin_orbit_eV_per_atom": -0.092, "band_gap_with_spin_orbit_eV": 0.0, "states_at_fermi_level_with_spin_orbit_per_eV_per_atom": 0.83, "dimensions_of_bonding": 3, "is_polar": false, "nearest_neighbours_Å": {"Co–Co": 2.35, "V–Pt": 2.53}, "neighbours": {"V": "2 Pt at 2.53 Å and 12 Co at 2.65 Å", "Co": "5 Co (3 at 2.35, 1 at 2.48 and 1 at 2.59 Å), 3 V at 2.65 Å and 3 Pt at 2.68 Å", "Pt": "2 V at 2.53 Å and 12 Co at 2.68 Å"}, "lowest_mixture_of_other_formulas": [{"formula": "Co", "share_of_atoms": 0.667}, {"formula": "VPt", "space_group": "Pmma", "share_of_atoms": 0.333, "formation_energy_eV_per_atom": -0.678, "structure_is_from": "the Materials Project"}], "energy_above_that_mixture_meV_per_atom": 132}, "structure": {"cell": {"a": 4.062, "c": 5.068}, "sites": [["V", "1a", 0, 0, 0], ["Co", "4h", "1/3", "2/3", 0.2442], ["Pt", "1b", 0, 0, 0.5]], "relaxed_in": "r²SCAN", "before_relaxation": {"source": "a calculated one from the Alexandria database", "space_group": "P6/mmm", "cell": {"a": 4.039, "c": 5.129}, "sites": [["V", "1a", 0, 0, 0], ["Co", "4h", "1/3", "2/3", 0.2438], ["Pt", "1b", 0, 0, 0.5]]}}, "run_times": {"relaxation_and_ground_state": ["The learned potential PET-OMat, first guess at the structure, which DFT may not use (6 atoms): 11 s on 4 vCPUs (AMD EPYC).", "r²SCAN single point, 2 runs (spin-polarised): 26 s (6 atoms, 180 k-points) and 2.6 min (12 atoms, 400 k-points, light settings) on 4 vCPUs (Intel Xeon).", "r²SCAN relaxation (6 atoms, 648 k-points, spin-polarised, 5 steps): 29 s on 4 vCPUs (Intel Xeon).", "r²SCAN relaxation, 2 runs (spin-polarised): 18 s (6 atoms, 1,440 k-points, 5 steps) and 21 s (12 atoms, 324 k-points, 6 steps) on 16 vCPUs (Intel Xeon).", "r²SCAN single point, 14 runs: from 10 s (6 atoms, 800 k-points, light settings) to 44 s (6 atoms, 800 k-points, spin-polarised, light settings) on 4 vCPUs (Intel Xeon), summing to 6.0 min.", "r²SCAN single point, 5 runs (12 atoms, spin-polarised): from 10 s (432 k-points, light settings) to 24 s (720 k-points) on 16 vCPUs, summing to 74 s.", "r²SCAN single point with band energies (6 atoms, 1,440 k-points, bands at 228 k-points, spin-polarised): 7 s on 16 vCPUs (AMD EPYC).", "r²SCAN single point with density of states (6 atoms, 294 k-points, 2,352-point k-mesh for the density of states, spin-polarised): 27 s on 4 vCPUs (Intel Xeon).", "r²SCAN+SOC single point with density of states (6 atoms, 294 k-points, 2,352-point k-mesh for the density of states): 11 s on 16 vCPUs (AMD EPYC).", "Together these used 76 vCPU-minutes."]}}